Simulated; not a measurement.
{"film": "amorphous In–Ga–Zn oxide (In:Ga:Zn = 1:3:6)", "defect": "one H in an oxygen vacancy", "method": "Plane-wave PAW DFT in VASP 6.6.1, with the potentials In_d, Ga_d_GW, Zn, O and H, at 450 eV, in a periodic amorphous cell of about 72 metal atoms, made self-consistent at the one k-point (¼, ¼, ¼). Each run begins with a rough one in PBEsol, which in a charged cell gives a BRMIX warning, as it starts from neutral atoms. Every run is a single point at a structure that r²SCAN relaxed in our DFT code, in a cell that a learned potential had quenched. A defect's structure is a minimum from a search about one site. It needn't be the lowest there, nor its charge the stable one. The cell has one defect for about 100 O, and a uniform background cancels any charge. Its O are matched to the perfect film's by the least movement, which also names any vacant site, and a distance from the defect is from the nearest of that site and its H. r²SCAN and LAK are meta-GGAs, and HSE06 is a screened hybrid. A hyperfine coupling, as ESR or ENDOR sees it, is between the cell's one unpaired electron and a nucleus, with the atoms at rest, scalar relativity and no spin–orbit coupling. It has an isotropic (Fermi contact) part and a dipolar one, and its principal values include both. The core's polarisation is included for O, and left out for the metals. The nuclear g-factors are 5.586 for ¹H, −0.758 for ¹⁷O, 1.231 for ¹¹⁵In, 1.344 for ⁶⁹Ga and 0.350 for ⁶⁷Zn, from PySCF's table. An atom's spin is that within its own sphere, so the atoms' spins add up to less than one, and H's small sphere holds only about 37% of a neutral H atom's. The spread is the share of the atoms over which the spin lies, by the participation ratio of their spins' sizes. The pattern's standard deviation is that in field of all the ESR lines together, resolved splittings included, from the couplings of all the cell's In, Ga and H, taken as those isotopes, over all directions, at a g of 2 and in a much greater field. It isn't one line's width, and where one nucleus gives most of it, ESR may see separate lines. In, Ga and Zn count as bonded to O within 2.65, 2.35 and 2.5 Å, and to H within 2.45, 2.2 and 2.25, and H to O within 1.3.", "film's_making": "The film is modelled by 8 cubic, periodic and stoichiometric cells of 154 atoms, with no surface and no hydrogen of their own. A learned potential cooled each from a melt, at 10 K/ps from 1,900 to 700 K, at no pressure. r²SCAN relaxed the cells to zero pressure, though a cube keeps a shear stress of about 1 GPa, and aged them: it put a vacancy (neutral, and +2) or a proton at each O, or a hydride beside each metal atom, relaxed, undid that and relaxed again, and kept any form that was over 0.04 eV lower with no O–O or metal–metal bond. A wider search can still find lower ones. A sputtered or ALD film isn't made so, and its structure may differ.", "known_errors": "Such a form is almost never the stable one, and many sites have none. Of about 2,100, 99% lay over the mean of the two neighbouring charges in HSE06, and a neutral H atom by 1.7 to 3.2 eV. In eight small radicals in r²SCAN, each element's largest principal values were on average within 3% of those of PySCF with all electrons. In another, whose spin lies in a p orbital of O, r²SCAN's isotropic part there was 50% too large, and HSE06's 4%. At a Zn with spin in its d shell, the core's term that is left out can exceed the isotropic coupling. In six defects' cells in r²SCAN, four k-points moved the largest isotropic coupling by at most 3%, though in three the gap closed, so a larger cell, which wasn't tried, might not hold the electron so. LAK's and HSE06's values are at r²SCAN's structure, and would differ at their own. No second code has repeated a film.", "lab_check": "Against the largest principal values at ten nuclei, of interstitial Zn in ZnSe, H in CaF₂, muonium in MgO and the radicals ZnH, GaO and InO, HSE06's median miss was 5%, with eight within 30%, which passes our bars of 15% and three quarters. r²SCAN's was 5%, and LAK's 6%. But the only Ga and In among them, in GaO and InO, were 46 and 68% too small in HSE06, 30 and 44% in r²SCAN, and 10 and 12% in LAK. We found no measured coupling of a vacancy, or in a film.", "series": "Hyperfine couplings: single H atoms in oxygen vacancies in amorphous In–Ga–Zn oxide (In:Ga:Zn = 1:3:6)", "cell": {"name": "cell 8, site 103", "atoms_with_no_defect": "In7 Ga21 Zn42 O84", "side_Å": 12.48, "film's_density_g/cm³": 5.44}, "charge": "0", "hydrogen_is": "H on metal", "metals_about_the_vacant_site_in_the_perfect_film": "Ga2Zn", "atoms_within_4_Å_of_the_defect_or_described_below,_by_their_numbers_in_this_cell,_xyz_in_Å": "the vacant site: 0.66 -0.31 0.03; H 153: 0.00 0.00 0.00; Ga 19: -0.09 -0.20 -1.53; O 115: 1.90 -1.31 0.64; Zn 40: 1.92 0.65 1.21; Ga 16: 0.44 -2.26 1.14; O 151: 0.49 1.58 1.98; Zn 53: -1.33 1.82 1.31; O 133: -1.69 0.80 -1.91; O 77: 1.43 0.35 -2.48; O 102: -0.49 -1.44 2.50; O 82: -0.54 -1.83 -2.28; O 100: -2.76 0.64 1.15; O 86: 2.60 2.08 -0.15; O 120: -0.82 -3.11 0.17; O 113: -0.73 3.16 0.02; Ga 26: 2.78 1.40 -1.87; Zn 33: -3.25 0.89 -0.71; Ga 10: 3.45 -1.51 1.68; Zn 55: -1.22 2.84 -1.81; O 129: 3.31 0.14 2.45; Zn 41: 1.15 3.59 0.11; Ga 24: -1.85 -3.07 -1.40; Zn 67: 1.67 -3.87 2.86; In 5: 2.38 -3.09 -6.23", "electrons": "one more than O²⁻, OH⁻, H⁻ and H₂ need", "spin's_spread": {"r²SCAN": 0.051, "LAK": 0.051, "HSE06": 0.046}, "atom_with_the_most_spin_in_its_sphere": {"r²SCAN": "Zn 67", "LAK": "Zn 67", "HSE06": "Zn 67"}, "nuclei,_which_are_any_H_and_the_atoms_with_the_most_spin_or_contact_density": [{"nucleus": "¹H of atom 153", "neighbours_(and_how_many_O_each_metal_has)": "Ga at 1.55 Å (3 O); nearest O at 2.40 and 2.58 Å", "spin_in_s,_p_and_d": {"r²SCAN": "0.001 0.000 0.000", "LAK": "0.001 0.000 0.000", "HSE06": "0.001 0.000 0.000"}, "isotropic_coupling_MHz": {"r²SCAN": 3.6, "LAK": 3.1, "HSE06": 2.7}, "principal_values_MHz": {"r²SCAN": [2.5, 2.7, 5.6], "LAK": [2.0, 2.2, 5.1], "HSE06": [1.5, 1.8, 4.7]}}, {"nucleus": "⁶⁷Zn of atom 67", "neighbours": "O at 1.88, 1.93 and 1.98 Å; nearest metal Ga at 2.66 Å", "from_the_defect_Å": 4.66, "in_the_perfect_film": "O at 1.87, 1.94, 1.95 and 1.99 Å; nearest metal Ga at 2.80 Å", "moved_from_there_Å": 0.1, "spin_in_s,_p_and_d": {"r²SCAN": "0.068 0.076 0.004", "LAK": "0.072 0.080 0.000", "HSE06": "0.072 0.077 0.004"}, "isotropic_coupling_MHz": {"r²SCAN": 307, "LAK": 310, "HSE06": 314}, "principal_values_MHz": {"r²SCAN": [293, 294, 334], "LAK": [296, 297, 339], "HSE06": [300, 301, 341]}}, {"nucleus": "⁶⁹Ga of atom 16", "neighbours": "O at 1.80, 1.82 and 1.84 Å; nearest metal Zn at 2.66 Å", "from_the_defect_Å": 2.26, "in_the_perfect_film": "O at 1.81, 1.82, 1.83 and 1.83 Å; nearest metal Ga at 3.08 Å", "moved_from_there_Å": 0.55, "spin_in_s,_p_and_d": {"r²SCAN": "0.034 0.071 0.020", "LAK": "0.035 0.072 0.020", "HSE06": "0.038 0.078 0.022"}, "isotropic_coupling_MHz": {"r²SCAN": 633, "LAK": 622, "HSE06": 690}, "principal_values_MHz": {"r²SCAN": [576, 581, 743], "LAK": [560, 566, 740], "HSE06": [629, 634, 806]}}, {"nucleus": "¹⁷O of atom 102", "neighbours_(and_how_many_O_each_metal_has)": "Ga at 1.84 Å (3 O), Zn at 1.94 Å (4 O), In at 2.08 Å (5 O)", "from_the_defect_Å": 2.92, "in_the_perfect_film": "Ga at 1.83 Å (4 O), Zn at 1.92 Å (4 O), In at 2.06 Å (5 O)", "moved_from_there_Å": 0.13, "spin_in_s,_p_and_d": {"r²SCAN": "0.004 0.088 0.000", "LAK": "0.004 0.088 0.000", "HSE06": "0.004 0.083 0.000"}, "isotropic_coupling_MHz": {"r²SCAN": -34.8, "LAK": -38.8, "HSE06": -33.4}, "principal_values_MHz": {"r²SCAN": [-17.1, -17.6, -69.8], "LAK": [-22.3, -22.9, -71.3], "HSE06": [-16.2, -16.8, -67.2]}}, {"nucleus": "¹⁷O of atom 115", "neighbours_(and_how_many_O_each_metal_has)": "Ga at 1.82 Å (3 O), Ga at 1.87 Å (4 O), Zn at 2.04 Å (4 O)", "from_the_defect_Å": 1.71, "in_the_perfect_film": "Ga at 1.82 Å (4 O), Ga at 1.87 Å (4 O), Zn at 1.94 Å (4 O)", "moved_from_there_Å": 1.52, "spin_in_s,_p_and_d": {"r²SCAN": "0.003 0.059 0.000", "LAK": "0.004 0.061 0.000", "HSE06": "0.004 0.058 0.000"}, "isotropic_coupling_MHz": {"r²SCAN": -28.3, "LAK": -31.6, "HSE06": -27.3}, "principal_values_MHz": {"r²SCAN": [-16.1, -16.3, -52.6], "LAK": [-19.8, -20.1, -54.7], "HSE06": [-15.0, -15.6, -51.3]}}, {"nucleus": "⁶⁹Ga of atom 24", "neighbours": "O at 1.87, 1.89, 1.93, 1.99 and 2.01 Å; nearest metal Zn at 2.80 Å", "from_the_defect_Å": 3.84, "in_the_perfect_film": "O at 1.85, 1.88, 1.92, 2.00 and 2.04 Å; nearest metal Zn at 2.79 Å", "moved_from_there_Å": 0.03, "spin_in_s,_p_and_d": {"r²SCAN": "0.004 0.004 0.001", "LAK": "0.004 0.004 0.001", "HSE06": "0.004 0.004 0.001"}, "isotropic_coupling_MHz": {"r²SCAN": 72.2, "LAK": 67.3, "HSE06": 70.0}, "principal_values_MHz": {"r²SCAN": [68.6, 69.1, 78.8], "LAK": [63.6, 63.9, 74.3], "HSE06": [66.6, 66.9, 76.6]}}, {"nucleus": "¹¹⁵In of atom 5", "neighbours": "O at 2.06, 2.09, 2.14, 2.16 and 2.33 Å; nearest metal In at 3.23 Å", "from_the_defect_Å": 7.03, "in_the_perfect_film": "O at 2.08, 2.11, 2.16, 2.17 and 2.28 Å; nearest metal Ga at 3.17 Å", "moved_from_there_Å": 0.12, "spin_in_s,_p_and_d": {"r²SCAN": "0.003 0.002 0.001", "LAK": "0.002 0.002 0.001", "HSE06": "0.002 0.002 0.000"}, "isotropic_coupling_MHz": {"r²SCAN": 78.3, "LAK": 65.4, "HSE06": 64.3}, "principal_values_MHz": {"r²SCAN": [75.9, 76.1, 82.8], "LAK": [62.9, 63.0, 70.1], "HSE06": [62.1, 62.2, 68.8]}}], "ESR_pattern's_standard_deviation_mT": {"whole": {"r²SCAN": 27.4, "LAK": 26.7, "HSE06": 29.1}, "without_the_nucleus_that_adds_most": {"r²SCAN": 10.0, "LAK": 9.1, "HSE06": 8.7}}, "run_times": ["r²SCAN single point with spin, and hyperfine couplings, in VASP (154 atoms): 1,783 s on 16 vCPUs (AMD EPYC).", "LAK single point with spin, and hyperfine couplings, in VASP (154 atoms): 1,797 s on 16 vCPUs (AMD EPYC).", "HSE06 single point with spin, and hyperfine couplings, in VASP (154 atoms): 3,009 s on 32 vCPUs (Intel Xeon)."]}